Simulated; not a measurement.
{"property": "capture of carriers at a defect's level", "host": "monoclinic HfO₂", "formula": "HfO2", "space_group": "P2_1/c", "defect": "Ca on a site of Hf next to S on a site of O", "symbol": "Ca_Hf–S_O", "level": "(+2/+1)", "lies_on": "site 2 of O's 2 kinds (3 Hf at a mean 2.08 Å in the crystal)", "series": ["Capture at the levels of Ca_Hf–S_O in monoclinic HfO₂", "Capture at the (+2/+1) level of Ca_Hf in monoclinic HfO₂, alone and with a neighbouring defect", "Capture at the (+2/+1) level of S_O in monoclinic HfO₂, alone and with a neighbouring defect"], "method": "Every value is calculated by DFT, and not measured, in our plane-wave PAW DFT code. Each is under its method's name: the screened hybrid HSE06; DD-r²SCAN, which is r²SCAN with a share of 1/ε∞ = 0.22 of unscreened exact exchange; the middle-range hybrid HISS; or plain r²SCAN, whose gap is too narrow. The cell has 144 sites, on r²SCAN's lattice, with one mean-value k-point and smooth cutoffs centred on 510 eV (HSE06 and HISS) and 540 eV (DD-r²SCAN and r²SCAN). Each charge's start came from a search of many sites, shapes and spins in r²SCAN and HSE06, on an earlier build. HSE06 relaxed those starts. To find two states that a downhill path joins, one charge's structure is then given the other charge and relaxed. Each method relaxed both states at those spins, and followed each along the line through the minima, with closed shells kept unpolarised. Lower electronic states were searched for at both minima's structures, and not at the other points. The points take a looser SCF tolerance than the default, which moved a test's energy by under 0.2 meV. Where the carrier leaves its orbital on the defect, the difference of the two curves is extended as a straight line. Levels have Kumagai and Oba's correction (Phys. Rev. B 89, 195205), and count from that method's own band edges. The ions beyond the cell are added, as a second vibration that a point charge displaces, to the relaxation energies, Huang–Rhys factors, light, barriers and cross-sections. Cross-sections follow Alkauskas, Yan and Van de Walle (Phys. Rev. B 90, 075202), on each method's anharmonic curves. All take HSE06's electron–phonon coupling with the bands within 26 meV of the edge, uncorrected for the cell's charge, and a point charge's Sommerfeld factor at HSE06's harmonic mean mass. That analysis is by our own code. There is no spin–orbit coupling, dispersion term, vibrational entropy or narrowing of the gap by vibrations.", "lab_check": {"result": "This kind missed most of the marks that were set before it was compared with measurements. Only its levels passed. The figures are HSE06's, mostly for Si, Ge and GaN, and no gate oxide or silicon nitride was checked.", "levels": "Passed in HSE06 and DD-r²SCAN, and missed in the other two. 55 of 57 were found, and missed by 0.13 eV on average (10% of the gap), and by up to 0.67. DD-r²SCAN's missed by 0.13, HISS's by 0.18 and r²SCAN's by 0.28. Differences within a host missed by 0.14 eV, which is 90% of their mean size, though those over 0.2 eV had the right sign in 93% of pairs. The only three in oxides (Ga₂O₃ and ZnO) were all about 0.4 eV too shallow (34 to 71% of their depth). HSE06's gaps of GaN and AlN are 8% too narrow, and the other hybrids' 5 to 16% too wide. Oxides' gaps may be further off.", "relaxation_energies": "Missed. 20 were too large by 0.17 eV on average (53% of the measured mean), as an offset and not a factor, and the other hybrids' were larger still. In GaN about 0.07 eV of that comes from how the measured ones are defined. Changes within a host were good to 28%, and those over 0.1 eV had the right sign in 96% of pairs. Ten phonon energies were 37% too low, largely as they leave out the ions beyond the cell.", "light": "Missed. All 16 energies were too low, by 0.45 eV on average (17%; DD-r²SCAN's missed by 12% and HISS's by 11%) and by up to 1.3 in ZnO, though changes over 0.2 eV within a host all had the right sign. Ten widths in GaN were within 11% on average, but their order was unreliable.", "cross_sections": "Missed badly. 30 of 44 got a value. The 16 that release under three times their relaxation energy were off by a median factor of 10, and by up to 10⁵. The other 14 were off by a median factor of about 6,000, and by up to 10¹⁰ or more, nearly all too low, as were all 7 at attractive centres.", "barriers": "Missed. The cross-sections' own had a value for only 11, which missed by 0.02 eV on average, or as much as their size. Of the 16 classical barriers on the curves, 8 were under 0.1 eV, and the rest were 0.12 to 2.3 eV. So a high barrier or a small cross-section here doesn't show that the real capture is slow."}, "known_error": "A random sample, of 69 levels of 25 defects, was repeated in HSE06 in a cell about twice as large, at one k-point. In gaps over 2 eV the levels moved by 0.3% of the gap on average, the relaxation energies by 1.5% of their mean and the barriers by 5% of theirs. In narrower gaps those were 1.3%, 7% and 27%, the last mostly in a few cases. Cross-sections typically moved under twofold, but at worst by over 10⁵ (in Ge). By the later, fuller set of those repeats, about one in nine distances between the minima, and one in seven Huang–Rhys factors, moved by 10% or more. Searching 26 crossings in all coordinates changed their barriers by about 20% of their mean, and lowered 5 by over 0.1 eV. In a small cell, VASP's HSE06 repeated 172 sums of the two relaxation energies to 0.3% of their mean in the wider gaps, and to 0.5% in the narrower. In one more it ended in another electronic state, and was 55% higher. A barrier that rests on an extended curve is rough. Searching 61 defects again, with three times the random moves, found a lower state at 7 of their 183 stable charges (4%).", "definitions": "Q is the mass-weighted distance along the straight line from the higher charge's minimum (x = 0) to the lower's (x = 1). A charge's relaxation energy is its energy at the other's structure above its own minimum. Its phonon energy is from the cell's curvature along Q about that minimum, and its Huang–Rhys factor counts the phonons in its relaxation. A barrier on the curves is the least classical energy at which the two states meet, with the carrier at its band's edge. Tunnelling or a crossing off the line can make a real activation energy far lower, and a repulsive centre's field adds to it. Marcus's is (released − λ)²/4λ, for the mean relaxation energy λ, where the two are within twofold. A capture is inverted if it releases more than the final charge's relaxation energy. Light's energies are vertical ones, between the level and that band's edge. They're given where they lie in the gap and both charges keep the carrier on the defect, and don't show that it glows. A width is at half height, for a Gaussian. It takes one vibration along the line for all those in the cell, and so is narrower than they would give wherever soft and stiff ones both take part. A cross-section is for direct capture by many phonons alone, into one final structure, and is the coefficient over √(3kT/m), with the density-of-states mass. It leaves out capture through excited or hydrogen-like states, other vibrations, Auger capture and light, so a real one can be far larger. The carrier is taken to be in its band, though many oxides trap holes by themselves. A host's atom between the sites, with an empty site beside it, has sometimes just swung aside by about 1 Å, with its bonds whole. A small v is a vacancy.", "notes_with_values_in_HSE06_unless_they_name_another_method": ["In this host HSE06 traps a hole with no defect, about 0.11 eV from its band's edge. So a defect binds one only by as much as its level is deeper than that.", "Some of these results are doubtful; see the notes after them."], "band_gap_eV": {"HSE06": 5.72, "DD-r²SCAN": 6.58, "HISS": 6.58, "r²SCAN": 4.59}, "level_above_valence_band_eV": {"HSE06": 2.32, "DD-r²SCAN": 2.69, "HISS": 2.96, "r²SCAN": 1.37}, "distance_between_the_minima_u½Å": {"HSE06": 4.54, "DD-r²SCAN": 4.43, "HISS": 4.53, "r²SCAN": 4.59}, "longest_move_of_an_atom_Å": {"HSE06": 0.46, "DD-r²SCAN": 0.46, "HISS": 0.47, "r²SCAN": 0.47}, "part_of_each_relaxation_energy_from_ions_beyond_the_cell_eV": 0.28, "states": [{"charge": 2, "net_spin_μB": 0, "structure_in_HSE06": "One S lies between the sites, with 2 O at 1.58 to 1.60 Å, 2 Hf at 2.49 to 2.92 Å and 1 Ca at 2.66 Å. One Ca lies on a 7-fold site of Hf, with 6 O at 2.14 to 2.51 Å and 1 S at 2.66 Å. A 3-fold site of O is empty, 1.18 Å from the S and 2.28 Å from the Ca. Those two atoms are 2.66 Å apart.", "relaxation_energy_eV": {"HSE06": 2.26, "DD-r²SCAN": 2.36, "HISS": 2.65, "r²SCAN": 1.79}, "phonon_energy_meV": {"HSE06": 40, "DD-r²SCAN": 42, "HISS": 44, "r²SCAN": 39}, "Huang_Rhys_factor": {"HSE06": 52.0, "DD-r²SCAN": 53.0, "HISS": 58.0, "r²SCAN": 42.0}}, {"charge": 1, "net_spin_μB": 1, "structure_in_HSE06": "One S lies between the sites, with 2 O at 1.64 to 2.09 Å, 2 Hf at 2.50 to 2.60 Å and 1 Ca at 2.68 Å. One Ca lies on a 7-fold site of Hf, with 6 O at 2.15 to 2.42 Å and 1 S at 2.68 Å. A 3-fold site of O is empty, 1.47 Å from the S and 2.25 Å from the Ca. Those two atoms are 2.68 Å apart.", "relaxation_energy_eV": {"HSE06": 2.62, "DD-r²SCAN": 2.74, "HISS": 2.81, "r²SCAN": 2.55}, "phonon_energy_meV": {"HSE06": 30, "DD-r²SCAN": 31, "HISS": 31, "r²SCAN": 29}, "Huang_Rhys_factor": {"HSE06": 81.0, "DD-r²SCAN": 82.0, "HISS": 85.0, "r²SCAN": 83.0}}], "electron_capture": {"reaction": "Ca_Hf–S_O(+2) + e⁻ → Ca_Hf–S_O(+1)", "centre": "attractive", "energy_released_eV": {"HSE06": 3.4, "DD-r²SCAN": 3.89, "HISS": 3.62, "r²SCAN": 3.21}, "barrier_rests_on_an_extended_curve_in": "HSE06, DD-r²SCAN, HISS and r²SCAN", "barrier_on_the_curves_eV": {"HSE06": 0.05, "DD-r²SCAN": "0.1 to 0.3, by where the extension begins", "HISS": "0.0 to 0.2, by where the extension begins", "r²SCAN": 0.04}, "Marcus's_barrier_eV": {"HSE06": 0.09, "DD-r²SCAN": 0.18, "HISS": 0.07, "r²SCAN": 0.12}, "emitted_light_eV": {"HSE06": 0.77, "DD-r²SCAN": 1.16, "HISS": 0.81, "r²SCAN": 0.66}, "absorbed_light_that_frees_the_carrier_eV": {"HSE06": 5.66, "DD-r²SCAN": 6.25, "HISS": 6.27}, "doubts_on_the_cross_section": "With the coupling at Ca_Hf–S_O(+2) instead, HSE06 gives 1.1e-14 cm², though that coupling may be another orbital's. A value over 2.7e-14 cm² passes what s-wave scattering allows at 300 K, so it only shows that the capture is very fast.", "direct_multiphonon_cross_section_at_300_K_cm²": {"HSE06": 2.9e-13, "r²SCAN": 3.9e-13}, "in_HSE06": {"coupling_eV_per_u½Å": 0.037, "coupling_taken_at": "Ca_Hf–S_O(+1)", "Sommerfeld_factor_at_300_K": 21.0, "coefficient_at_300_K_cm³_per_s": 2.7e-06, "cross_section_cm²": {"150 K": 4.3e-13, "450 K": 2.4e-13}, "its_activation_energy_near_300_K_eV": -0.01}}, "hole_capture": {"reaction": "Ca_Hf–S_O(+1) + h⁺ → Ca_Hf–S_O(+2)", "centre": "repulsive", "energy_released_eV": {"HSE06": 2.32, "DD-r²SCAN": 2.69, "HISS": 2.96, "r²SCAN": 1.37}, "barrier_on_the_curves_eV": {"HSE06": 0.0, "DD-r²SCAN": 0.03, "HISS": 0.02, "r²SCAN": 0.07}, "Marcus's_barrier_eV": {"HSE06": 0.0, "DD-r²SCAN": 0.0, "HISS": 0.0, "r²SCAN": 0.07}, "emitted_light_eV": {"HSE06": 0.06, "DD-r²SCAN": 0.33, "HISS": 0.3}, "absorbed_light_that_frees_the_carrier_eV": {"HSE06": 4.95, "DD-r²SCAN": 5.42, "HISS": 5.77, "r²SCAN": 3.92}, "doubts_on_the_cross_section": "The coupling was taken at a minimum beyond the stretch over which the curves follow one orbital, so it may be another orbital's.", "direct_multiphonon_cross_section_at_300_K_cm²": {"HSE06": 5.7e-17, "DD-r²SCAN": 2.4e-17, "HISS": 3e-17, "r²SCAN": 6.3e-18}, "its_range_among_the_hybrids_in_decades": 0.4, "in_HSE06": {"coupling_eV_per_u½Å": 0.022, "coupling_taken_at": "Ca_Hf–S_O(+2)", "Sommerfeld_factor_at_300_K": 0.0014, "coefficient_at_300_K_cm³_per_s": 3.8e-10, "cross_section_cm²": {"150 K": 8.7e-18, "450 K": 1.2e-16}, "its_activation_energy_near_300_K_eV": 0.06}}, "agreement_between_methods": {"the_level_lies": {"in the gap's lower half": "HSE06, DD-r²SCAN, HISS and r²SCAN"}, "the_lower_barrier_on_the_curves_is": {"the hole's": "HSE06", "neither, within 0.05 eV or both too high": "r²SCAN"}, "the_electron's_capture_is": {"inverted": "HSE06, DD-r²SCAN, HISS and r²SCAN"}, "the_hole's_capture_is": {"inverted": "HSE06, DD-r²SCAN and HISS", "not inverted": "r²SCAN"}, "range_of_λ_among_the_hybrids_as_percent_of_its_mean": 11}, "atoms_in_HSE06": {"orbital_that_takes_the_carrier": "By Löwdin's projections at x = 0.5 and one k-point, which can make like atoms differ, it has 42% on S1 (mostly p), 22% on O2 (mostly p) and 14% on O1 (mostly p), and 1% on the half of the atoms that is furthest from the defect.", "bonds_and_near_distances_that_change_most_Å_from_+2_to_+1": ["O2–S1 1.603 → 2.094", "Hf1–S1 3.060 → 3.425", "Hf3–S1 2.923 → 2.600", "Hf4–S1 3.633 → 3.396", "Hf4–O1 2.426 → 2.190", "Hf5–S1 3.614 → 3.402"], "columns": "atom | place at x = 0, in Å from the defect's middle | move to x = 1, in Å | moments at x = 0 and 1, in μB | Bader charges likewise", "nearest_atoms": ["S1 | 0.30 -1.02 0.42 | 0.07 0.07 0.38 | 0.00 0.42 | 1.16 0.35", "Ca1 | -0.79 1.39 0.13 | 0.03 -0.01 -0.02 | 0.00 0.03 | 1.57 1.57", "O1 | 0.37 -0.15 1.73 | -0.07 0.39 0.18 | 0.00 0.14 | -1.33 -1.28", "O2 | 0.85 -2.51 0.58 | 0.19 -0.38 -0.16 | 0.00 0.23 | -1.32 -1.21", "O3 | -1.46 2.77 -1.37 | 0.01 -0.01 -0.01 | 0.00 0.00 | -1.39 -1.40", "O4 | 1.22 2.15 0.48 | 0.03 0.04 -0.03 | 0.00 0.00 | -1.37 -1.36", "O5 | -1.89 2.79 1.41 | 0.01 0.00 -0.01 | 0.00 0.00 | -1.40 -1.40", "Hf1 | -0.31 -1.09 -2.58 | 0.00 0.00 0.03 | 0.00 0.01 | 2.74 2.74", "O6 | -1.71 0.03 -1.54 | 0.00 0.00 0.02 | 0.00 0.01 | -1.41 -1.41", "O7 | -2.29 -0.03 1.31 | -0.03 -0.01 -0.03 | 0.00 0.00 | -1.41 -1.41", "Hf2 | 2.63 -1.43 -0.36 | -0.08 -0.04 0.06 | 0.00 0.02 | 2.66 2.68", "O8 | 1.48 -2.06 -1.99 | 0.01 0.06 -0.05 | 0.00 0.01 | -1.38 -1.38", "O9 | 0.92 0.44 -3.08 | -0.02 0.04 0.02 | 0.00 0.00 | -1.37 -1.38", "O10 | -1.78 -2.58 1.40 | -0.05 -0.03 0.00 | 0.00 0.00 | -1.40 -1.40", "Hf3 | -1.26 -1.11 2.89 | 0.01 0.00 -0.06 | 0.00 0.01 | 2.76 2.74", "O11 | 0.50 -2.27 3.19 | 0.05 0.08 -0.08 | 0.00 0.03 | -1.35 -1.34", "Hf4 | 1.94 1.62 2.30 | -0.01 0.04 0.01 | 0.00 0.01 | 2.75 2.75", "Hf5 | 1.79 -3.63 2.43 | 0.00 0.00 -0.07 | 0.00 0.01 | 2.77 2.77"]}, "curves_in_HSE06": {"columns": "x | Q in u½Å | the cell's energy in eV above its own minimum, of Ca_Hf–S_O(+2) | of Ca_Hf–S_O(+1). Brackets mark a point that the curve leaves out, as one charge's electrons are changing their state there or before it, and a dash one that wasn't obtained.", "points": ["-0.69 | -3.14 | 2.622 | –", "-0.53 | -2.39 | 1.421 | –", "-0.36 | -1.63 | 0.623 | (3.544)", "-0.21 | -0.95 | 0.195 | (3.072)", "0.00 | 0.00 | 0.000 | (2.339)", "0.25 | 1.13 | 0.217 | 1.409", "0.50 | 2.27 | 0.738 | 0.625", "0.75 | 3.40 | 1.372 | 0.149", "1.00 | 4.54 | 1.980 | 0.000", "1.24 | 5.62 | 2.516 | 0.119", "1.54 | 7.00 | (3.253) | 0.579", "1.85 | 8.41 | (4.236) | 1.429", "2.14 | 9.71 | (5.457) | 2.625"]}, "host_crystal": {"primitive_cell_Å": ["5.1136 0.0000 -0.0068", "0.0000 5.1816 0.0000", "-0.8647 0.0000 5.2237"], "supercell_matrix": [[-1, 2, -1], [1, 2, 1], [2, -1, -1]], "nearest_image_Å": 12.4, "means_over_directions_in_r²SCAN": {"optical_permittivity": 4.55, "static_permittivity": 17.6, "mean_longitudinal_optical_phonon_meV": 83}, "masses_of_one_band_and_valley_in_HSE06": {"electron": {"density_of_states": 1.6, "harmonic_mean": 1.3}, "hole": {"density_of_states": 3.1, "harmonic_mean": 2.7}}}, "notes_on_the_results": {"notes_with_values_in_HSE06_unless_they_name_another_method": ["This Ca_Hf–S_O(+2) lies 0.06 eV above the lowest that was found at that charge. The level between the two charges' lowest states is at 2.38 eV from the valence band's edge.", "In Ca_Hf–S_O(+2), S has left its site.", "In Ca_Hf–S_O(+1), S has left its site.", "Ca_Hf–S_O(+1) is never the lowest charge (a negative U), by at least 0.41 eV: +2 and 0 are equal at 1.97 eV from the valence band's edge.", "When the lowest Ca_Hf–S_O(+2) was given an electron, it relaxed to a state 1.50 eV above the lowest Ca_Hf–S_O(+1).", "In HSE06, DD-r²SCAN and r²SCAN the curves leave out one or more points at or between the minima, from where the energy or slope breaks from their trend, so barriers beyond that are less sure.", "In DD-r²SCAN and HISS the range of the electron's barrier includes an extension from a point at which two orbitals seem to mix, which tends to be too high.", "In HISS the carrier changes its orbital on the defect between the minima. The curves keep to one orbital, so barriers beyond that change are less sure."]}, "run_times": ["HSE06 relaxation and search for lower electronic states in our DFT code, 4 runs (144 atoms): 31 to 39 s each on one H100.", "HSE06 in our DFT code: both charges' relaxations, the points of both curves, and the searches for lower electronic states (144 atoms): 241 s on one H100.", "HSE06 relaxation of the perfect supercell, and band edges in the primitive cell, in our DFT code (144 atoms): 19 s on one H200.", "HSE06 electron–phonon couplings with the band edges in our DFT code (144 atoms): 166 s on one H100.", "DD-r²SCAN in our DFT code: both charges' relaxations, the points of both curves, and the searches for lower electronic states (144 atoms): 348 s on one H100.", "DD-r²SCAN relaxation of the perfect supercell, and band edges in the primitive cell, in our DFT code (144 atoms): 17 s on one H200.", "HISS in our DFT code: both charges' relaxations, the points of both curves, and the searches for lower electronic states (144 atoms): 342 s on one H100.", "HISS relaxation of the perfect supercell, and band edges in the primitive cell, in our DFT code (144 atoms): 49 s on one H200.", "r²SCAN in our DFT code: both charges' relaxations, the points of both curves, and the searches for lower electronic states (144 atoms): 1,220 s on 32 vCPUs (Intel Xeon 6975P-C).", "r²SCAN relaxation of the perfect supercell, and band edges in the primitive cell, in our DFT code (144 atoms): 20 s on 32 vCPUs (AMD EPYC)."]}